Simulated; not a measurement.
{"property": "binding of a point defect to a dislocation", "host": "AlSb", "host_structure": "zinc-blende", "dislocation": "90° Shockley partial", "burgers_vector": "1/6⟨112⟩, 2.52 Å long", "line": "⟨110⟩", "glide_plane": "{111}", "core": "Al core", "form": "glide set, with the double-period reconstruction", "defect": "Fe in place of Al", "series": ["Substitutes for Al, and its vacancy, at the 90° Shockley partial (Al core; double period) in AlSb, by defect", "Fe in place of Al at the dislocations of AlSb, by dislocation"], "definition": "The defect's energy in the perfect crystal less that at its best place found at the core, each over the same cell without it, so that a positive value means attraction. The defect is defined by the atoms added and removed, and may take any shape. The main value has the Fermi level at the middle of each method's own gap, and on each side the charge that HSE06 makes stable there, among those found. The cores' own bands keep their filling.", "cell": "A periodic cell of 576 atoms, 17.5 Å long along the line, has two straight dislocations of opposite sign, joined by a ribbon of intrinsic stacking fault. Each lies 21 Å from the nearest other, and the cell was strained to cancel its mean stress, except along the line. The two cores are chemically unlike, and can carry opposite charges, which shifts each one's electrostatic potential. One dislocation takes the defect.", "method": "Plane-wave PAW DFT in our DFT code, at 0 K, with no vibrations or spin–orbit coupling. Every run has a cutoff of 330 eV (the middle of its fade, and below the program's default for many elements), with our DFT code's larger frozen core for Sb, and Gaussian smearing of 0.01 eV. r²SCAN relaxed the structures, at its own lattice. The values in HSE06 and a dielectric-dependent r²SCAN hybrid (9.7% exact exchange, which is 1/ε∞ in r²SCAN) are single points on those. Each supercell's energy follows our DFT code's search for lower electronic states, magnetic ones included. The reference is a perfect supercell of 576 atoms with the same length along the line. Forces are under 0.02 eV/Å, at the k-point (¼, ¼, ¼). Charged cells have Kumagai and Oba's correction, with r²SCAN's static permittivity (a mean of 11.6), and the two cells are aligned by the potential at the atoms farthest from the cores. A charge counts only where our own test finds its carriers bound to the defect, and not spread through the cell or along a core. A carrier that only a hybrid's own relaxation would trap is missed.", "search": "At the core the learned potential PET-OMat made 64 relaxations, from unlike sites and from random leaps. At each charge of the main search another learned potential relaxed 44 starts. DFT relaxed 24 structures: the lowest of those and some sites picked for their strain or bonding, and at other charges its own lowest and some with a bond opened. The perfect crystal was searched likewise, with 7 in DFT.", "known_errors": "This kind of calculation missed its small check against measurements. In Si, r²SCAN binds neutral O 44% and neutral B 90% more strongly than measured, and neutral Au 53% more weakly, though measurements average over sites. A weaker check of sites, mostly against images of nitride alloys, passed with 9 of 10: in eight cases in GaN, AlN and diamond (four from one experiment) r²SCAN puts the solute on the observed side of the core, as its size alone would, and in GaN it picks the dislocation that gathers more Al, but not the one that gathers more Mg. Binding energies in other hosts, and the charge levels, are unchecked. In 15 repeats, a cell with 1.8 times the atoms changed r²SCAN's binding by 0.025 eV (3%) on average, and by up to 0.08 eV (20%) for a charged dopant in GaAs. In 5, a longer line changed it by 0.016 eV (1%) on average. In 29 random cases, two searches from different seeds, one twice as wide and neither with exchanges of atoms, gave main values within 0.05 eV in 25. For a vacancy and an interstitial in SiC they differed by 0.6 and 0.7 eV (19 and 66%). In 6 cases the energy at some charge differed by over 0.1 eV, so the other charges and the levels are less sure. On 67 bindings in 14 semiconductors, r²SCAN in VASP differed by 0.024 eV (2%) on average, and at most by 0.18 eV (43%), for Cu in InP. That leaves out five in which VASP ended in another spin state, and those in which it gave no value. In 58 tests of r²SCAN, PBEsol and RPBE on small cells, these settings gave forces within 0.5% of those at 600 eV with the default cores.", "doubts": ["A charged defect's binding here includes the electrostatic potential of a charged line, which depends on the distance to the other core, and in a real crystal on its screening.", "Some of these results are doubtful; see the notes after them."], "charge": {"at_the_core": -1, "in_the_perfect_crystal": -1}, "binding_energy_eV": {"r²SCAN": 0.02, "HSE06": 0.04, "dielectric-dependent r²SCAN hybrid": 0.02}, "agreement": "At least one is within 0.03 eV of zero, so the sign is unsure. They span 0.02 eV, or 75% of their mean size.", "by_charge": {"+3": {"r²SCAN at the core": "2 Al + 4 Sb at 2.54–3.00 Å, 4.0 μB, but not stable while the clean core is neutral, so the core itself may hold these carriers", "r²SCAN in the perfect crystal": "not calculated"}, "+2": {"r²SCAN at the core": "2 Al + 4 Sb at 2.46–2.96 Å, 3.0 μB, but not stable while the clean core is neutral, so the core itself may hold these carriers", "r²SCAN in the perfect crystal": "not calculated"}, "+1": {"r²SCAN at the core": "3 Sb + 1 Al at 2.58–2.82 Å, 4.0 μB", "r²SCAN in the perfect crystal": "4 Sb + 2 Al at 2.55–3.00 Å, 2.0 μB, and metastable, as freeing carriers to a band gains 2.23 eV"}, "0": {"r²SCAN at the core": "3 Sb + 1 Al at 2.60–2.68 Å, 3.0 μB", "r²SCAN in the perfect crystal": "4 Sb at 2.64 Å, 5.0 μB", "binding_eV": {"r²SCAN": 0.35, "HSE06": 0.61}}, "−1": {"r²SCAN at the core": "4 Sb at 2.66–2.72 Å, 4.0 μB", "r²SCAN in the perfect crystal": "4 Sb at 2.63 Å, 4.0 μB", "binding_eV": {"r²SCAN": 0.02, "HSE06": 0.04}}, "−2": {"r²SCAN at the core": "not calculated", "r²SCAN in the perfect crystal": "4 Sb at 2.59 Å, 3.0 μB"}}, "charge_levels": {"about": "Transitions between the charges that count, in eV above the perfect crystal's valence edge, so with no shallow, hydrogen-like ones. HSE06 has only the charges that r²SCAN makes stable, or nearly so, in or near its gap, at the core or in the crystal. The core's are given only within the window in which the clean core stays neutral, as judged by the clean array's bands and by opening a bond to trap two carriers.", "r²SCAN": {"crystal's_gap": 1.52, "in_the_perfect_crystal": {"0/−1": 0.5, "−1/−2": 1.43}, "window": [0.31, 0.85], "at_the_core": {"+1/0": 0.52}, "binding_eV_with_the_Fermi_level_at_the_window's_ends": [0.57, 0.02]}, "HSE06": {"crystal's_gap": 1.79, "in_the_perfect_crystal": {"0/−1": 0.28}, "window": [0.37, 1.15], "at_the_core": {"+1/0": 0.6, "0/−1": 0.84}, "binding_eV_with_the_Fermi_level_at_the_window's_ends": [0.74, 0.04]}}, "by_place": {"about": "r²SCAN's binding at each unlike place that it relaxed, with the charge 0 there and in the perfect crystal.", "columns": ["x from the core's middle (Å)", "y", "the clean site's volume (% over the crystal's)", "nearest atoms", "binding (eV)"], "rows": [[3.0, 0.3, 1.4, "3 Sb + 1 Al at 2.60–2.68 Å, with 3 μB, for 5 in the crystal", 0.35], [-0.7, 0.3, -2.8, "3 Sb + 1 Al at 2.57–2.66 Å, with 3 μB, for 5 in the crystal", 0.32], [0.6, 0.3, -2.1, "3 Sb + 1 Al at 2.57–2.67 Å, with 3 μB, for 5 in the crystal", 0.29], [-0.1, -3.4, 5.9, "4 Sb at 2.64–2.71 Å", 0.12], [2.4, 3.8, -5.2, "4 Sb at 2.60–2.62 Å", 0.02], [10.1, -10.6, 0.0, "4 Sb at 2.63–2.64 Å", 0.01, "between the dislocations"]]}, "structures_in_r²SCAN": {"about": "Of the main states. Atoms are given in Å from the guest, with z along the line, and at the core y normal to {111}. The crystal's nearest neighbours are 2.68 Å apart. A Löwdin charge depends on its basis, and suits only a comparison of the two places.", "clean_core": {"period_ang": 8.74, "in_8.74_ang_of_line": {"rings_of_3_4_5_or_7_atoms": {"5": 4, "7": 8}, "atoms_without_their_four_usual_neighbours": {"Al bonded to 1 Al and 3 Sb": 4}}, "shortest_and_longest_bonds_ang": {"Al–Sb": [2.62, 2.8], "Al–Al": [2.6, 2.6]}, "least_and_greatest_bond_angle_deg": [91, 136]}, "at_the_core": {"ang_from_the_core's_middle": 3.3, "side": "away from the extra half-plane (stretched)", "clean_site's_Voronoi_volume_percent_over_the_crystal's": 5.9, "clean_site's_neighbours": {"Sb": 4}, "electron's_potential_energy_at_the_clean_site_over_the_far_atoms'_eV": 0.01, "nearest_atoms": "4 Sb at 2.66–2.72 Å", "ang_off_its_site": 0.06, "host_atoms_that_moved_over_0.3_bonds": 0, "Lowdin_charge_e": 0.89, "moment_added_to_the_cell_muB": 4.0, "guest's_Hirshfeld_moment_muB": 3.4, "charge_correction_eV": 0.06, "atoms": ["Fe 0.00 0.00 0.00", "Sb -0.76 2.52 -0.39", "Sb -2.51 -0.92 0.12", "Sb 1.48 -0.86 -2.06", "Sb 1.50 -0.91 2.08", "Al 0.85 3.61 1.44", "Al 0.36 -0.03 4.32", "Al -2.46 -3.60 0.11", "Al 0.36 -0.02 -4.35", "Al -3.85 -0.07 -2.05", "Al 1.44 -3.55 -2.11", "Al 1.45 -3.58 2.23", "Al -3.82 -0.05 2.30", "Al 4.08 -0.06 -2.07", "Al -0.67 3.65 -2.86", "Al 4.11 -0.10 2.26", "Al -3.18 3.46 0.14"]}, "in_the_perfect_crystal": {"nearest_atoms": "4 Sb at 2.63 Å", "ang_off_its_site": 0.01, "host_atoms_that_moved_over_0.3_bonds": 0, "Lowdin_charge_e": 0.89, "moment_added_to_the_cell_muB": 4.0, "guest's_Hirshfeld_moment_muB": 3.39, "charge_correction_eV": 0.06, "atoms": ["Fe 0.00 0.00 0.00", "Sb -2.49 -0.87 0.00", "Sb 1.25 -0.88 -2.14", "Sb 1.25 -0.88 2.14", "Sb -0.01 2.63 0.00", "Al -2.52 -3.53 0.00", "Al 0.03 -0.02 4.34", "Al 0.03 -0.02 -4.34", "Al 2.49 3.55 0.00", "Al -3.78 -0.02 2.15", "Al -1.24 3.57 2.15", "Al -3.78 -0.01 -2.16", "Al -1.24 3.57 -2.16", "Al 1.28 -3.53 -2.20", "Al 1.28 -3.54 2.19", "Al 3.76 -0.02 -2.20", "Al 3.76 -0.02 2.19"]}}, "notes_on_the_results": {"doubts": ["At the main charge, a state 0.13 eV lower in r²SCAN was set aside, as the other dislocation's bonds had changed in it.", "The defect is hardly bound or is repelled, so the value is only that of the best place tried, 3 Å from the core's middle, and would tend to zero farther out."]}, "run_times": ["r²SCAN relaxation of the host alone in the dipole's cell, with a search for lower electronic states, in our DFT code (576 atoms): 659 s on 32 vCPUs (AMD EPYC).", "a search of a defect's sites and shapes, with the learned potential PET-OMat, 2 runs (576 atoms): 145 to 197 s each on 16 vCPUs (AMD EPYC, Intel Xeon).", "r²SCAN relaxation of the defect in the dipole's cell, with a search for lower electronic states, in our DFT code, 24 runs (576 atoms): 69 to 184 s each on one H100.", "relaxations with a learned potential, and not DFT, 9 runs (576 atoms): 3 to 12 s each on one shared H100.", "r²SCAN relaxation of the host after the guest has left, in the dipole's cell, with a search for lower electronic states, in our DFT code, 4 runs (576 atoms): 60 to 81 s each on one H100.", "HSE06 single point of the defect in the dipole's cell, with a search for lower electronic states, in our DFT code, 5 runs (576 atoms): 195 to 389 s each on one H100.", "HSE06 single point of the host alone in the dipole's cell, with a search for lower electronic states, in our DFT code (576 atoms): 63 s on one H100.", "r²SCAN relaxation of carriers that the clean core traps, in the dipole's cell, with a search for lower electronic states, in our DFT code, 2 runs (576 atoms): 35 to 84 s each on one H100.", "HSE06 single point of carriers that the clean core traps, in the dipole's cell, with a search for lower electronic states, in our DFT code (576 atoms): 69 s on one H100.", "dielectric-dependent r²SCAN hybrid single point of the defect in the dipole's cell, with a search for lower electronic states, in our DFT code (576 atoms): 429 s on one H100.", "dielectric-dependent r²SCAN hybrid single point of the host alone in the dipole's cell, with a search for lower electronic states, in our DFT code (576 atoms): 90 s on one H100.", "r²SCAN relaxation of the host alone in the perfect supercell, with a search for lower electronic states, in our DFT code (576 atoms): 31 s on one H100.", "r²SCAN relaxation of the defect in the perfect supercell, with a search for lower electronic states, in our DFT code, 7 runs (576 atoms): 60 to 142 s each on one H100.", "HSE06 single point of the defect in the perfect supercell, with a search for lower electronic states, in our DFT code, 3 runs (576 atoms): 250 to 700 s each on one H100.", "HSE06 single point of the host alone in the perfect supercell, with a search for lower electronic states, in our DFT code (576 atoms): 67 s on one H100.", "dielectric-dependent r²SCAN hybrid single point of the defect in the perfect supercell, with a search for lower electronic states, in our DFT code (576 atoms): 560 s on one H100.", "dielectric-dependent r²SCAN hybrid single point of the host alone in the perfect supercell, with a search for lower electronic states, in our DFT code (576 atoms): 93 s on one H100."]}